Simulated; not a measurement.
{"formula": "Li2USeS2", "space_group": "C2/m", "property": "magnetic ground state among collinear orders", "method": {"name": "r²SCAN", "program": "dft", "known_error": "On compounds of Ce, Yb and the actinides in our tests, it told rightly whether a magnet has a net moment or is an antiferromagnet in 29 of 41, and gave moments to 30 of 43 that have no magnetic order. Its competing phases and elements may have used any of our builds. Put on one zero, their energies agreed within 0.13 meV per atom in nine of ten, but about one magnetic run in fifty ended in another state."}, "notes": ["The moments are spins alone, and a site's is that within a sphere whose radius is about 0.4 of its atom's shortest bond.", "The values with spin–orbit coupling rest on a further run, with no atom moved and the spins started along c. All the others leave it out. A small change in an actinide's spin doesn't show that the coupling matters little.", "The polarisation is averaged over about 0.1 eV.", "A partly filled 5f shell has several states in r²SCAN, and a calculation can end in one that is up to 0.1 eV per atom above the lowest, with another gap and another ranking of the magnetic orders.", "The moments on uranium are the spins alone, without the orbital moment, which opposes the spin and is usually as large or larger. The real moments on uranium, and their order, may be quite different, or they may vanish.", "r²SCAN can give a metal moments that are too large, or that the real one lacks, and can choose the wrong order."], "caution": "Some of these results are doubtful; see the notes after them.", "structure": {"cell": {"a": 6.814, "b": 11.936, "c": 6.626, "beta": 109.81}, "sites": [["Li", "2a", 0, 0, 0], ["Li", "2d", 0, 0.5, 0.5], ["Li", "4g", 0, 0.3241, 0], ["U", "4h", 0, 0.1704, 0.5], ["Se", "4i", 0.2497, 0, 0.7607], ["S", "8j", 0.2459, 0.1726, 0.2568]], "relaxed_in": "r²SCAN", "starting_structure": "a calculated one, made by putting other elements into a structure from the Materials Project or the Crystallography Open Database and relaxing it with the learned potential PET-OMat"}, "values": {"magnetic_order": "ferromagnetic", "kind_of_order_is_decided_in_this_method": false, "net_moment_μB_per_formula_unit": 2.0, "magnetisation_T": 0.18, "site_moments_μB": {"U": 1.93, "Se": -0.07, "S": -0.07}, "spin_polarisation_at_fermi_level_percent": 100, "whole_band_gap_of_the_insulating_spin_eV": 2.83, "with_spin_orbit": {"sizes_of_spin_moments_μB": {"U": 1.79}, "net_spin_moment_μB_per_formula_unit": 1.88}, "without_it_on_the_same_k_points": {"sizes_of_spin_moments_μB": {"U": 1.93}, "net_spin_moment_μB_per_formula_unit": 2.0}, "list_of_orders": [{"order": "parallel spins", "energy_meV_per_magnetic_atom": 0}, {"order": "spins opposed in none of the U–U pairs at 3.90 Å, none at 4.07 Å and all at 6.62 Å", "energy_meV_per_magnetic_atom": 1.1}, {"order": "spins opposed in none of the U–U pairs at 3.90 Å, all at 4.07 Å and all at 6.62 Å", "energy_meV_per_magnetic_atom": 19.1}, {"order": "spins opposed in none of the U–U pairs at 3.90 Å, all at 4.07 Å and none at 6.62 Å", "energy_meV_per_magnetic_atom": 19.1}, {"order": "spins opposed in all of the U–U pairs at 3.90 Å, none at 4.07 Å and half at 6.62 Å", "energy_meV_per_magnetic_atom": 138}]}, "ground_state": {"method": "r²SCAN", "program": "dft", "energy_above_hull_meV_per_atom": 0}, "notes_on_the_results": {"notes": ["By their coarse meshes of k-points, the list's energies can be several meV off.", "The magnetic order is undecided, since the lowest states are too close to rank with confidence. One of them has opposed spins and no net moment, and the values are for another.", "This is the lowest state found from 14 collinear starts. The list's distances and energies, per U, are from rougher runs with fewer k-points, on the structure relaxed from parallel spins. With the full k-points, and relaxed only where that promised a gain, the best other state lies 1.1 meV per U higher. The list leaves out further states, from +26 up.", "It is a half-metal, with its gap in the minority spin. r²SCAN puts the filled 5f levels of uranium too high and the empty ones too low, which can close a gap, and then makes its magnetic order and spin polarisation unreliable.", "The ground state's bands, in r²SCAN, touch or overlap only slightly, and that functional can close a real gap.", "Spin–orbit coupling takes the ground state's density of states at the Fermi level from 0.11 to 0.15 per eV per atom."]}}